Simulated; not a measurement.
{"formula": "SrWO4", "space_group": "P4/nbm", "property": "Seebeck coefficient against doping and temperature", "of": {"carriers": "electrons"}, "method": {"name": "Boltzmann equation at a constant relaxation time, on r²SCAN's bands with spin–orbit coupling", "program": "The DFT code and BoltzTraP2 26.3.1", "known_error": "In our only tests with gaps over 1 eV in r²SCAN, on three oxides and TiCoSb, whose gaps reach 2.2 eV, it fell short of all 14 measured coefficients, typically by a third."}, "notes": ["BoltzTraP2 interpolated the bands from 132 k-points that symmetry leaves distinct, and misses further points near the edges by about 1 meV.", "Each mass is that of one parabolic band with as many electrons and the same conductivity or Seebeck coefficient.", "The values without an axis are for grains of all orientations side by side.", "While one sign of carrier conducts, the coefficient depends on how the relaxation time changes with energy, and not on its length. The second set of values has scattering in proportion to the density of states, which in doped crystals missed measurements by more, nearly always falling short, and sometimes had the wrong sign.", "Doping only moves the Fermi level in the static crystal's bands, which is crude at 10²¹ per cm³. Phonon drag and polarons are left out, and whether the crystal can be so doped or so heated isn't calculated.", "The remaining notes are on the crystal's structure and ground state.", "In a wide-gap oxide of Ti, V, Nb, Ta, Mo or W, the gap in r²SCAN is typically 0 to 15% below the measured edge of absorption, by our tests."], "caution": "Some of these results are doubtful; see the notes after them.", "values": {"net_doping_per_cm3": [1e+18, 1e+19, 1e+20, 1e+21], "seebeck_coefficient_microvolt_per_K": {"300 K": [-542, -345, -161, -50], "600 K": [-639, -441, -250, -103], "900 K": [-714, -516, -321, -155]}, "seebeck_coefficient_with_scattering_by_density_of_states_microvolt_per_K": {"300 K": [-488, -293, -118, -9], "600 K": [-578, -380, -189, -29], "900 K": [-640, -442, -247, -69]}, "seebeck_coefficient_by_axis_microvolt_per_K": {"a": {"300 K": [-541, -344, -161, -46], "600 K": [-637, -439, -247, -97], "900 K": [-710, -512, -317, -150]}, "c": {"300 K": [-542, -346, -161, -55], "600 K": [-642, -445, -253, -111], "900 K": [-720, -522, -328, -162]}}, "conductivity_over_relaxation_time_1e18_per_ohm_m_s": {"300 K": [0.019, 0.19, 1.8, 15], "600 K": [0.016, 0.16, 1.6, 12], "900 K": [0.012, 0.12, 1.2, 8.9]}, "conductivity_over_relaxation_time_by_axis_1e18_per_ohm_m_s": {"a": {"300 K": [0.017, 0.17, 1.7, 14], "600 K": [0.015, 0.15, 1.5, 11], "900 K": [0.011, 0.11, 1.0, 7.9]}, "c": {"300 K": [0.021, 0.21, 2.1, 18], "600 K": [0.019, 0.19, 1.9, 14], "900 K": [0.014, 0.14, 1.4, 11]}}, "fermi_level_above_the_conduction_band_bottom_eV": {"300 K": [-0.1, -0.04, 0.04, 0.22], "600 K": [-0.26, -0.14, -0.01, 0.18], "900 K": [-0.45, -0.27, -0.09, 0.12]}, "conductivity_mass_in_electron_masses": {"300 K": [1.5, 1.5, 1.5, 1.9], "600 K": [1.7, 1.7, 1.8, 2.4], "900 K": [2.4, 2.4, 2.4, 3.2]}, "seebeck_mass_in_electron_masses": {"300 K": [1.5, 1.5, 1.5, 1.7], "600 K": [1.5, 1.5, 1.6, 1.9], "900 K": [1.8, 1.8, 1.9, 2.1]}, "highest_power_factor_over_relaxation_time_1e10_W_per_m_K2_s": {"300 K": 4.8, "600 K": 13, "900 K": 21}, "doping_at_that_power_factor_per_cm3": {"300 K": 1e+20, "600 K": 5e+20, "900 K": 1e+21}, "seebeck_coefficient_at_that_power_factor_microvolt_per_K": {"300 K": -137, "600 K": -135, "900 K": -155}, "gap_of_these_bands_eV": 4.26}, "structure": {"origin_choice": 2, "cell": {"a": 5.864, "c": 5.079}, "sites": [["Sr", "2a", 0.25, 0.25, 0], ["W", "2d", 0.75, 0.25, 0.5], ["O", "8m", 0.0825, 0.9175, 0.2777]], "relaxed_in": "r²SCAN", "starting_structure": "a guess, made by putting other elements into another crystal's structure, and relaxing or resizing it with learned potentials"}, "ground_state": {"method": "r²SCAN", "program": "dft", "energy_above_hull_meV_per_atom": 46, "magnetic_order": "none"}, "notes_on_the_results": {"notes": ["The bands have a gap of 4.26 eV, against a gap of 4.29 eV without spin–orbit coupling.", "Within 0.3 eV of their bottom, the conduction bands have minima at Γ (one valley) and at a point near k = (0.5, 0.5, 0.35) (2 valleys, 0.30 eV higher). Here k is in the reciprocal axes of the conventional cell. Valleys with a barrier of under 15 meV between them count as one.", "The highest power factor is sought among the dopings of 10¹⁷ to 10²¹ per cm³ that give the coefficient the carriers' own sign, and leave the Fermi level within 0.5 eV of the gap. At 900 K it is still rising at one of those limits.", "The remaining notes are on the crystal's structure and ground state.", "The crystal's relaxation began in space group P2/c with 12 atoms in the primitive cell, and ended within 0.03 Å of the higher symmetry of space group P4/nbm.", "The crystal lies 46 meV per atom above another structure of this formula, one from the Materials Project in space group I4_1/a."]}, "run_times": {"this_property": ["r²SCAN+SOC single point with band energies, 2 runs (12 atoms, 48 k-points): 7 s (bands at 36 k-points) and 13 s (bands at 120 k-points) on 16 vCPUs (AMD EPYC).", "BoltzTraP2, band interpolation and Boltzmann transport (12 atoms, 11 bands, 132 irreducible k-points): 7 s on 4 vCPUs (AMD EPYC).", "BoltzTraP2, band interpolation and search for valleys (12 atoms, 11 bands, 132 irreducible k-points): 2 s on 4 vCPUs (AMD EPYC).", "Together these used 5.9 vCPU-minutes."]}}